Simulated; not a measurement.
{"material": "amorphous Ga₀.₉Er₀.₁O₁.₀₉N₀.₂₇ on GaN", "family": "amorphous insulators on GaN and silicon carbide", "design": {"channel": "GaN", "host": "Ga", "guest": "Er", "share": 0.1, "nitrogen": 0.2}, "what": "one periodic stack of amorphous Ga₀.₉Er₀.₁O₁.₀₉N₀.₂₇ and GaN(0001), with two interfaces", "formula": "Er6Ga171H18N137O69", "method": "Quenched from the melt with the learned potential PET-MAD, and partly relaxed in r²SCAN (our DFT code) with the channel's inner planes held. The barriers use this stack's line-up, HSE06 edges for the channel, and dielectric-dependent PBE0 edges for the vibrating glass. The channel is two mirrored halves, whose backs are capped with hydrogen and face each other across a gap.", "check_against_measurements": {"summary": "Barriers for holes were compared with 18 photoemission values from three groups, mostly of simple oxides on GaN. A change of insulator within one group's values was 0.63 eV off, against 1.03 eV for predicting no change, but among the metal oxides alone it was hardly better than predicting no change. Barriers for electrons failed the same check (1.6 eV off, no better than no change), and oxynitrides, the interface's own dipole and the other properties are unchecked.", "properties": {"barrier for holes": {"bar": "missed, with an error in a change of 0.63 eV, where 0.5 was allowed and predicting no change gives 1.03", "least_change_taken_as_resolved": "0.65 eV"}}, "failed": {"barrier for electrons": "an error in a change of 1.63 eV, against a bar of 0.50 and 1.60 for predicting no change"}}, "known_limit": "Against 12 measured cases on GaN and SiC, ten of this method's conduction edges were within about 0.8 eV, as often high as low. MgO's was about 3 eV too low, and that of an oxide of Al and Ti 1.5 eV too high. So a change in the barrier for electrons between insulators was no better than predicting none. Where our DFT code holds a lanthanide's 4f shell in the core, it uses pslibrary's PAW files with an added f projector. That projector was set by agreement with VASP, so a repeat in VASP isn't wholly independent.", "caveats": ["The learned potential treated Er as Y. DFT has Er with its 4f shell in the core, so the edges leave out any 4f levels.", "By our own rule, a cell is partly crystallised if its cations' strongest Bragg peak is over half a perfect crystal's. Glassy ones have 0.15 to 0.4 of it, and some lie between.", "The hybrid's gaps of these glasses can miss those of real films by about 2 eV either way. Silica's is 9.9 eV against a measured 8.9 (Afanas'ev and Stesmans, 2000), and MgO's barriers on GaN are 2.3 eV for holes and 0.1 for electrons, against a measured 1.2 and 2.8 (Supardan and colleagues, 2019)."], "against_photoemission": "This very pair wasn't compared. In the check's Ga₂O₃ on GaN, the insulator's conduction edge over the channel's valence edge is 0.38 eV below one group's measured value, and the barrier for holes is within 0.1 eV of one group's measured value. Nitrogen moves the valence edge, and this design may miss by another amount.", "quench_ps": 13.8, "partly_crystallised": false, "strongest_bragg_peak_of_the_cations": 0.232, "barriers_ev": {"electrons": 0.127, "holes": 0.609}, "r2scan_gap_at_one_k_point_ev": 1.853, "largest_force_left_ev_angstrom": 0.102, "structure_from_learned_potential": {"lattice_angstrom": [[9.567, 5.524, 0.0], [-9.567, 5.524, 0.0], [0.0, 0.0, 47.945]], "sites_fractional": [["Ga", 0.0025, 0.4948, 0.5847], ["Ga", 0.1671, 0.8296, 0.5858], ["Ga", 0.0081, 0.0028, 0.5812], ["Ga", 0.1695, 0.3307, 0.5825], ["Ga", 0.3351, 0.6607, 0.585], ["Ga", 0.3368, 0.1657, 0.5858], ["Ga", 0.5048, 0.4966, 0.5857], ["Ga", 0.6676, 0.8302, 0.5843], ["Ga", 0.4957, 0.9952, 0.5863], ["Ga", 0.6703, 0.3315, 0.5849], ["Ga", 0.837, 0.6639, 0.5849], ["Ga", 0.834, 0.1612, 0.5853], ["N", 0.1681, 0.6628, 0.5722], ["N", 0.3316, 0.9961, 0.5719], ["N", 0.1752, 0.1691, 0.5696], ["N", 0.34, 0.4986, 0.5714], ["N", 0.5001, 0.8316, 0.5722], ["N", 0.5055, 0.3327, 0.572], ["N", 0.6704, 0.6642, 0.5718], ["N", 0.8339, 0.9967, 0.5714], ["N", 0.6648, 0.1613, 0.573], ["N", 0.8371, 0.4971, 0.5717], ["N", 0.0022, 0.8294, 0.5718], ["N", 0.9994, 0.3277, 0.5711], ["Ga", 0.1669, 0.6662, 0.5312], ["Ga", 0.333, 0.9997, 0.5313], ["Ga", 0.1687, 0.1676, 0.5299], ["Ga", 0.3349, 0.5003, 0.5308], ["Ga", 0.4998, 0.8335, 0.5313], ["Ga", 0.5004, 0.3334, 0.5312], ["Ga", 0.667, 0.6661, 0.5311], ["Ga", 0.8328, 0.9998, 0.5307], ["Ga", 0.666, 0.1657, 0.5315], ["Ga", 0.8338, 0.4995, 0.531], ["Ga", 0.0004, 0.832, 0.5308], ["Ga", 0.9996, 0.3325, 0.5307], ["N", 0.0, 0.5, 0.5177], ["N", 0.1667, 0.8333, 0.5177], ["N", 0.0, 0.0, 0.5177], ["N", 0.1667, 0.3333, 0.5177], ["N", 0.3333, 0.6667, 0.5177], ["N", 0.3333, 0.1667, 0.5177], ["N", 0.5, 0.5, 0.5177], ["N", 0.6667, 0.8333, 0.5177], ["N", 0.5, 0.0, 0.5177], ["N", 0.6667, 0.3333, 0.5177], ["N", 0.8333, 0.6667, 0.5177], ["N", 0.8333, 0.1667, 0.5177], ["Ga", 0.0, 0.5, 0.4769], ["Ga", 0.1667, 0.8333, 0.4769], ["Ga", 0.0, 0.0, 0.4769], ["Ga", 0.1667, 0.3333, 0.4769], ["Ga", 0.3333, 0.6667, 0.4769], ["Ga", 0.3333, 0.1667, 0.4769], ["Ga", 0.5, 0.5, 0.4769], ["Ga", 0.6667, 0.8333, 0.4769], ["Ga", 0.5, 0.0, 0.4769], ["Ga", 0.6667, 0.3333, 0.4769], ["Ga", 0.8333, 0.6667, 0.4769], ["Ga", 0.8333, 0.1667, 0.4769], ["N", 0.1667, 0.6667, 0.4635], ["N", 0.3333, 1.0, 0.4635], ["N", 0.1667, 0.1667, 0.4635], ["N", 0.3333, 0.5, 0.4635], ["N", 0.5, 0.8333, 0.4635], ["N", 0.5, 0.3333, 0.4635], ["N", 0.6667, 0.6667, 0.4635], ["N", 0.8333, 1.0, 0.4635], ["N", 0.6667, 0.1667, 0.4635], ["N", 0.8333, 0.5, 0.4635], ["N", 0.0, 0.8333, 0.4635], ["N", 1.0, 0.3333, 0.4635], ["Ga", 0.1667, 0.6667, 0.4227], ["Ga", 0.3333, 1.0, 0.4227], ["Ga", 0.1667, 0.1667, 0.4227], ["Ga", 0.3333, 0.5, 0.4227], ["Ga", 0.5, 0.8333, 0.4227], ["Ga", 0.5, 0.3333, 0.4227], ["Ga", 0.6667, 0.6667, 0.4227], ["Ga", 0.8333, 1.0, 0.4227], ["Ga", 0.6667, 0.1667, 0.4227], ["Ga", 0.8333, 0.5, 0.4227], ["Ga", 0.0, 0.8333, 0.4227], ["Ga", 1.0, 0.3333, 0.4227], ["N", 0.0, 0.5, 0.4093], ["N", 0.1667, 0.8333, 0.4093], ["N", 0.0, 0.0, 0.4093], ["N", 0.1667, 0.3333, 0.4093], ["N", 0.3333, 0.6667, 0.4093], ["N", 0.3333, 0.1667, 0.4093], ["N", 0.5, 0.5, 0.4093], ["N", 0.6667, 0.8333, 0.4093], ["N", 0.5, 0.0, 0.4093], ["N", 0.6667, 0.3333, 0.4093], ["N", 0.8333, 0.6667, 0.4093], ["N", 0.8333, 0.1667, 0.4093], ["Ga", 0.0, 0.5, 0.3685], ["Ga", 0.1667, 0.8333, 0.3685], ["Ga", 0.0, 0.0, 0.3685], ["Ga", 0.1667, 0.3333, 0.3685], ["Ga", 0.3333, 0.6667, 0.3685], ["Ga", 0.3333, 0.1667, 0.3685], ["Ga", 0.5, 0.5, 0.3685], ["Ga", 0.6667, 0.8333, 0.3685], ["Ga", 0.5, 0.0, 0.3685], ["Ga", 0.6667, 0.3333, 0.3685], ["Ga", 0.8333, 0.6667, 0.3685], ["Ga", 0.8333, 0.1667, 0.3685], ["N", 0.1667, 0.6667, 0.3552], ["N", 0.3333, 1.0, 0.3552], ["N", 0.1667, 0.1667, 0.3552], ["N", 0.3333, 0.5, 0.3552], ["N", 0.5, 0.8333, 0.3552], ["N", 0.5, 0.3333, 0.3552], ["N", 0.6667, 0.6667, 0.3552], ["N", 0.8333, 1.0, 0.3552], ["N", 0.6667, 0.1667, 0.3552], ["N", 0.8333, 0.5, 0.3552], ["N", 0.0, 0.8333, 0.3552], ["N", 1.0, 0.3333, 0.3552], ["H", 0.3333, 1.0, 0.3339], ["H", 0.1667, 0.1667, 0.3339], ["H", 0.3333, 0.5, 0.3339], ["H", 0.5, 0.8333, 0.3339], ["H", 0.6667, 0.6667, 0.3339], ["H", 0.6667, 0.1667, 0.3339], ["H", 0.8333, 0.5, 0.3339], ["H", 0.0, 0.8333, 0.3339], ["H", 1.0, 0.3333, 0.3339], ["Ga", 0.0026, 0.5018, 0.0009], ["Ga", 0.1677, 0.8325, 0.9996], ["Ga", 0.9947, 0.9981, 0.9983], ["Ga", 0.1655, 0.3322, 0.9978], ["Ga", 0.3334, 0.6659, 0.0009], ["Ga", 0.3258, 0.1653, 0.9993], ["Ga", 0.4992, 0.5039, 0.001], ["Ga", 0.6652, 0.8341, 0.9999], ["Ga", 0.5011, 0.0053, 0.0019], ["Ga", 0.6614, 0.3332, 0.0003], ["Ga", 0.8305, 0.6591, 0.9983], ["Ga", 0.8338, 0.1682, 0.0024], ["N", 0.1681, 0.6686, 0.014], ["N", 0.3302, 0.0016, 0.0136], ["N", 0.1604, 0.1639, 0.0129], ["N", 0.3303, 0.4982, 0.0136], ["N", 0.4993, 0.8344, 0.0138], ["N", 0.4936, 0.3323, 0.013], ["N", 0.6697, 0.6694, 0.0131], ["N", 0.8317, 0.9987, 0.0136], ["N", 0.6677, 0.171, 0.0145], ["N", 0.8323, 0.4963, 0.0136], ["N", 0.9974, 0.8307, 0.0109], ["N", 0.0024, 0.3352, 0.0137], ["Ga", 0.1671, 0.6672, 0.0544], ["Ga", 0.3325, 0.0003, 0.0541], ["Ga", 0.1657, 0.1666, 0.0535], ["Ga", 0.3324, 0.4991, 0.0541], ["Ga", 0.5002, 0.8333, 0.0543], ["Ga", 0.4988, 0.3327, 0.0539], ["Ga", 0.6677, 0.6674, 0.0538], ["Ga", 0.8335, 0.9994, 0.0542], ["Ga", 0.667, 0.1677, 0.0548], ["Ga", 0.8333, 0.4995, 0.0541], ["Ga", 0.9995, 0.833, 0.053], ["Ga", 0.0014, 0.3341, 0.0541], ["N", 0.0, 0.5, 0.0675], ["N", 0.1667, 0.8333, 0.0675], ["N", 0.0, 0.0, 0.0675], ["N", 0.1667, 0.3333, 0.0675], ["N", 0.3333, 0.6667, 0.0675], ["N", 0.3333, 0.1667, 0.0675], ["N", 0.5, 0.5, 0.0675], ["N", 0.6667, 0.8333, 0.0675], ["N", 0.5, 0.0, 0.0675], ["N", 0.6667, 0.3333, 0.0675], ["N", 0.8333, 0.6667, 0.0675], ["N", 0.8333, 0.1667, 0.0675], ["Ga", 0.0, 0.5, 0.1083], ["Ga", 0.1667, 0.8333, 0.1083], ["Ga", 0.0, 0.0, 0.1083], ["Ga", 0.1667, 0.3333, 0.1083], ["Ga", 0.3333, 0.6667, 0.1083], ["Ga", 0.3333, 0.1667, 0.1083], ["Ga", 0.5, 0.5, 0.1083], ["Ga", 0.6667, 0.8333, 0.1083], ["Ga", 0.5, 0.0, 0.1083], ["Ga", 0.6667, 0.3333, 0.1083], ["Ga", 0.8333, 0.6667, 0.1083], ["Ga", 0.8333, 0.1667, 0.1083], ["N", 0.1667, 0.6667, 0.1217], ["N", 0.3333, 1.0, 0.1217], ["N", 0.1667, 0.1667, 0.1217], ["N", 0.3333, 0.5, 0.1217], ["N", 0.5, 0.8333, 0.1217], ["N", 0.5, 0.3333, 0.1217], ["N", 0.6667, 0.6667, 0.1217], ["N", 0.8333, 1.0, 0.1217], ["N", 0.6667, 0.1667, 0.1217], ["N", 0.8333, 0.5, 0.1217], ["N", 0.0, 0.8333, 0.1217], ["N", 1.0, 0.3333, 0.1217], ["Ga", 0.1667, 0.6667, 0.1625], ["Ga", 0.3333, 1.0, 0.1625], ["Ga", 0.1667, 0.1667, 0.1625], ["Ga", 0.3333, 0.5, 0.1625], ["Ga", 0.5, 0.8333, 0.1625], ["Ga", 0.5, 0.3333, 0.1625], ["Ga", 0.6667, 0.6667, 0.1625], ["Ga", 0.8333, 1.0, 0.1625], ["Ga", 0.6667, 0.1667, 0.1625], ["Ga", 0.8333, 0.5, 0.1625], ["Ga", 0.0, 0.8333, 0.1625], ["Ga", 1.0, 0.3333, 0.1625], ["N", 0.0, 0.5, 0.1759], ["N", 0.1667, 0.8333, 0.1759], ["N", 0.0, 0.0, 0.1759], ["N", 0.1667, 0.3333, 0.1759], ["N", 0.3333, 0.6667, 0.1759], ["N", 0.3333, 0.1667, 0.1759], ["N", 0.5, 0.5, 0.1759], ["N", 0.6667, 0.8333, 0.1759], ["N", 0.5, 0.0, 0.1759], ["N", 0.6667, 0.3333, 0.1759], ["N", 0.8333, 0.6667, 0.1759], ["N", 0.8333, 0.1667, 0.1759], ["Ga", 0.0, 0.5, 0.2167], ["Ga", 0.1667, 0.8333, 0.2167], ["Ga", 0.0, 0.0, 0.2167], ["Ga", 0.1667, 0.3333, 0.2167], ["Ga", 0.3333, 0.6667, 0.2167], ["Ga", 0.3333, 0.1667, 0.2167], ["Ga", 0.5, 0.5, 0.2167], ["Ga", 0.6667, 0.8333, 0.2167], ["Ga", 0.5, 0.0, 0.2167], ["Ga", 0.6667, 0.3333, 0.2167], ["Ga", 0.8333, 0.6667, 0.2167], ["Ga", 0.8333, 0.1667, 0.2167], ["N", 0.1667, 0.6667, 0.23], ["N", 0.3333, 1.0, 0.23], ["N", 0.1667, 0.1667, 0.23], ["N", 0.3333, 0.5, 0.23], ["N", 0.5, 0.8333, 0.23], ["N", 0.5, 0.3333, 0.23], ["N", 0.6667, 0.6667, 0.23], ["N", 0.8333, 1.0, 0.23], ["N", 0.6667, 0.1667, 0.23], ["N", 0.8333, 0.5, 0.23], ["N", 0.0, 0.8333, 0.23], ["N", 1.0, 0.3333, 0.23], ["H", 0.3333, 1.0, 0.2513], ["H", 0.1667, 0.1667, 0.2513], ["H", 0.3333, 0.5, 0.2513], ["H", 0.5, 0.8333, 0.2513], ["H", 0.6667, 0.6667, 0.2513], ["H", 0.6667, 0.1667, 0.2513], ["H", 0.8333, 0.5, 0.2513], ["H", 0.0, 0.8333, 0.2513], ["H", 1.0, 0.3333, 0.2513], ["Er", 0.3479, 0.4969, 0.9321], ["O", 0.6442, 0.0459, 0.7722], ["O", 0.5399, 0.5225, 0.6253], ["Ga", 0.6324, 0.6915, 0.8211], ["O", 0.5053, 0.4427, 0.7495], ["N", 0.9267, 0.5416, 0.7888], ["O", 0.2403, 0.6768, 0.8731], ["Ga", 0.5077, 0.8045, 0.7036], ["Ga", 0.9846, 0.2417, 0.8824], ["Ga", 0.3389, 0.0032, 0.9483], ["O", 0.0675, 0.2135, 0.7849], ["Ga", 0.8209, 0.3477, 0.7784], ["O", 0.0624, 0.9563, 0.7731], ["Ga", 0.7889, 0.2354, 0.8462], ["O", 0.7528, 0.7451, 0.856], ["N", 0.5077, 0.0252, 0.9627], ["O", 0.9738, 0.0044, 0.9588], ["Er", 0.4406, 0.0436, 0.7748], ["Ga", 0.8193, 0.0036, 0.9402], ["Er", 0.5858, 0.5605, 0.7081], ["Ga", 0.0649, 0.5065, 0.8028], ["O", 0.1938, 0.8295, 0.9607], ["O", 0.2732, 0.0051, 0.6805], ["O", 0.9947, 0.9265, 0.7197], ["Ga", 0.5756, 0.949, 0.8326], ["Ga", 0.4242, 0.0536, 0.7053], ["N", 0.8269, 0.0903, 0.8625], ["O", 0.6387, 0.3049, 0.7759], ["O", 0.0276, 0.6279, 0.6745], ["O", 0.1404, 0.4808, 0.9145], ["N", 0.344, 0.1856, 0.6244], ["Ga", 0.6876, 0.1133, 0.6845], ["Ga", 0.8525, 0.945, 0.8442], ["Ga", 0.7536, 0.1195, 0.7416], ["Ga", 0.0409, 0.083, 0.7532], ["Ga", 0.3558, 0.288, 0.7336], ["O", 0.4446, 0.6093, 0.834], ["N", 0.7104, 0.8934, 0.8169], ["O", 0.179, 0.3363, 0.6209], ["Ga", 0.2413, 0.6723, 0.7506], ["O", 0.7129, 0.5107, 0.6787], ["O", 0.1611, 0.8034, 0.6253], ["N", 0.0978, 0.1506, 0.6716], ["Ga", 0.0493, 0.2262, 0.8227], ["Ga", 0.0994, 0.9941, 0.6864], ["N", 0.1639, 0.2533, 0.7334], ["Er", 0.8614, 0.9813, 0.6456], ["Ga", 0.366, 0.6477, 0.8017], ["Ga", 0.0914, 0.3465, 0.7566], ["O", 0.3701, 0.2123, 0.8628], ["O", 0.2544, 0.8399, 0.7598], ["O", 0.4536, 0.9772, 0.6253], ["O", 0.7287, 0.5588, 0.9113], ["Er", 0.875, 0.4813, 0.7058], ["Ga", 0.999, 0.7299, 0.6483], ["Ga", 0.37, 0.8895, 0.8877], ["Ga", 0.171, 0.4768, 0.6408], ["O", 0.3476, 0.6714, 0.7217], ["Ga", 0.0547, 0.5421, 0.8853], ["N", 0.048, 0.0467, 0.8358], ["N", 0.1574, 0.4583, 0.679], ["O", 0.4496, 0.3629, 0.9206], ["O", 0.042, 0.6537, 0.914], ["N", 0.5165, 0.8718, 0.8689], ["O", 0.8502, 0.0219, 0.7463], ["Ga", 0.1273, 0.9838, 0.8092], ["Ga", 0.3775, 0.2028, 0.9022], ["Ga", 0.4225, 0.1096, 0.8407], ["O", 0.5321, 0.6838, 0.7819], ["N", 0.1606, 0.3266, 0.9582], ["O", 0.0335, 0.5202, 0.9624], ["O", 0.2785, 0.1249, 0.9604], ["N", 0.895, 0.3119, 0.7451], ["Ga", 0.8414, 0.32, 0.639], ["O", 0.7911, 0.5777, 0.739], ["Ga", 0.1317, 0.1563, 0.9418], ["O", 0.7197, 0.5973, 0.8045], ["N", 0.1402, 0.3132, 0.857], ["Ga", 0.6832, 0.189, 0.9459], ["Ga", 0.6822, 0.4964, 0.6414], ["O", 0.8253, 0.1568, 0.6244], ["Ga", 0.187, 0.3161, 0.6935], ["O", 0.0308, 0.0327, 0.6181], ["O", 0.921, 0.3106, 0.8141], ["O", 0.5408, 0.6933, 0.6763], ["Ga", 0.1948, 0.632, 0.6934], ["Ga", 0.4111, 0.6694, 0.8683], ["Ga", 0.6119, 0.4636, 0.9432], ["O", 0.4497, 0.8566, 0.802], ["O", 0.2127, 0.6408, 0.8214], ["O", 0.9561, 0.8539, 0.6646], ["O", 0.665, 0.8249, 0.6231], ["O", 0.8348, 0.3545, 0.9285], ["O", 0.2896, 0.9293, 0.8565], ["Ga", 0.5101, 0.6687, 0.6393], ["Ga", 0.891, 0.6239, 0.8209], ["O", 0.8031, 0.6014, 0.9615], ["Ga", 0.879, 0.5436, 0.9334], ["O", 0.3222, 0.0801, 0.8074], ["O", 0.3582, 0.7976, 0.9205], ["O", 0.914, 0.3625, 0.8733], ["O", 0.3456, 0.8001, 0.6777], ["Ga", 0.1849, 0.6716, 0.9408], ["N", 0.2015, 0.5214, 0.7752], ["O", 0.6644, 0.0319, 0.922], ["O", 0.3477, 0.672, 0.9618], ["O", 0.3886, 0.136, 0.7356], ["O", 0.1847, 0.1404, 0.9044], ["O", 0.8222, 0.2951, 0.6769], ["O", 0.0055, 0.4663, 0.6236], ["O", 0.5402, 0.1467, 0.6735], ["O", 0.8441, 0.6437, 0.6239], ["O", 0.4958, 0.6196, 0.8958], ["O", 0.6615, 0.858, 0.9611], ["Ga", 0.1682, 0.7537, 0.842], ["O", 0.3834, 0.3713, 0.6981], ["O", 0.3909, 0.0479, 0.9101], ["O", 0.7853, 0.0109, 0.6853], ["Ga", 0.5058, 0.8653, 0.947], ["O", 0.6474, 0.7755, 0.7235], ["O", 0.9849, 0.6205, 0.8533], ["O", 0.9643, 0.177, 0.9187], ["O", 0.6249, 0.3152, 0.9615], ["Er", 0.0183, 0.7473, 0.7582], ["Ga", 0.3228, 0.8026, 0.6399], ["Ga", 0.6635, 0.4829, 0.7694], ["N", 0.3344, 0.6477, 0.6252], ["O", 0.7718, 0.8758, 0.9069], ["Ga", 0.689, 0.9681, 0.8883], ["Ga", 0.1851, 0.1833, 0.6371], ["Ga", 0.695, 0.69, 0.8941], ["Ga", 0.4039, 0.0959, 0.647], ["Ga", 0.6248, 0.8767, 0.7821], ["O", 0.0654, 0.7945, 0.8126], ["O", 0.5092, 0.5251, 0.963], ["O", 0.832, 0.1725, 0.9638], ["N", 0.573, 0.0068, 0.7153], ["Ga", 0.82, 0.9146, 0.7145], ["N", 0.6014, 0.1356, 0.8336], ["Ga", 0.0031, 0.3447, 0.9419], ["O", 0.6946, 0.3468, 0.6245], ["O", 0.0829, 0.6247, 0.7268], ["Ga", 0.1804, 0.1698, 0.8647]]}, "structure_after_r2scan": {"lattice_angstrom": [[9.567, 5.524, 0.0], [-9.567, 5.524, 0.0], [0.0, 0.0, 47.945]], "sites_fractional": [["Ga", 0.0038, 0.4975, 0.5849], ["Ga", 0.1676, 0.832, 0.5859], ["Ga", 0.0088, 0.0056, 0.5816], ["Ga", 0.1709, 0.3337, 0.5828], ["Ga", 0.3365, 0.6639, 0.5852], ["Ga", 0.3377, 0.1681, 0.586], ["Ga", 0.5056, 0.4993, 0.586], ["Ga", 0.6696, 0.8333, 0.5849], ["Ga", 0.497, 0.9982, 0.5867], ["Ga", 0.6716, 0.3344, 0.5854], ["Ga", 0.8376, 0.6662, 0.5852], ["Ga", 0.8355, 0.1643, 0.5859], ["N", 0.1693, 0.6654, 0.5722], ["N", 0.3328, 0.9982, 0.5721], ["N", 0.1762, 0.1717, 0.5697], ["N", 0.3412, 0.5013, 0.5714], ["N", 0.5021, 0.8347, 0.5725], ["N", 0.507, 0.3355, 0.5722], ["N", 0.6713, 0.6668, 0.572], ["N", 0.8348, 0.9998, 0.5715], ["N", 0.6663, 0.1643, 0.5733], ["N", 0.8384, 0.4998, 0.5718], ["N", 0.0028, 0.8322, 0.572], ["N", 0.0006, 0.3302, 0.5713], ["Ga", 0.167, 0.6666, 0.5313], ["Ga", 0.3331, 0.9999, 0.5314], ["Ga", 0.1689, 0.168, 0.5301], ["Ga", 0.3351, 0.5006, 0.5309], ["Ga", 0.5001, 0.834, 0.5315], ["Ga", 0.5007, 0.3338, 0.5314], ["Ga", 0.6671, 0.6665, 0.5313], ["Ga", 0.8328, 0.0002, 0.5309], ["Ga", 0.6661, 0.166, 0.5317], ["Ga", 0.8339, 0.4998, 0.5311], ["Ga", 0.0004, 0.8324, 0.531], ["Ga", 0.9996, 0.3326, 0.5308], ["N", 0.0, 0.5, 0.5177], ["N", 0.1667, 0.8333, 0.5177], ["N", 0.0, 0.0, 0.5177], ["N", 0.1667, 0.3333, 0.5177], ["N", 0.3333, 0.6667, 0.5177], ["N", 0.3333, 0.1667, 0.5177], ["N", 0.5, 0.5, 0.5177], ["N", 0.6667, 0.8333, 0.5177], ["N", 0.5, 0.0, 0.5177], ["N", 0.6667, 0.3333, 0.5177], ["N", 0.8333, 0.6667, 0.5177], ["N", 0.8333, 0.1667, 0.5177], ["Ga", 0.0, 0.5, 0.4769], ["Ga", 0.1667, 0.8333, 0.4769], ["Ga", 0.0, 0.0, 0.4769], ["Ga", 0.1667, 0.3333, 0.4769], ["Ga", 0.3333, 0.6667, 0.4769], ["Ga", 0.3333, 0.1667, 0.4769], ["Ga", 0.5, 0.5, 0.4769], ["Ga", 0.6667, 0.8333, 0.4769], ["Ga", 0.5, 0.0, 0.4769], ["Ga", 0.6667, 0.3333, 0.4769], ["Ga", 0.8333, 0.6667, 0.4769], ["Ga", 0.8333, 0.1667, 0.4769], ["N", 0.1667, 0.6667, 0.4635], ["N", 0.3333, 1.0, 0.4635], ["N", 0.1667, 0.1667, 0.4635], ["N", 0.3333, 0.5, 0.4635], ["N", 0.5, 0.8333, 0.4635], ["N", 0.5, 0.3333, 0.4635], ["N", 0.6667, 0.6667, 0.4635], ["N", 0.8333, 1.0, 0.4635], ["N", 0.6667, 0.1667, 0.4635], ["N", 0.8333, 0.5, 0.4635], ["N", 0.0, 0.8333, 0.4635], ["N", 1.0, 0.3333, 0.4635], ["Ga", 0.1667, 0.6667, 0.4227], ["Ga", 0.3333, 1.0, 0.4227], ["Ga", 0.1667, 0.1667, 0.4227], ["Ga", 0.3333, 0.5, 0.4227], ["Ga", 0.5, 0.8333, 0.4227], ["Ga", 0.5, 0.3333, 0.4227], ["Ga", 0.6667, 0.6667, 0.4227], ["Ga", 0.8333, 1.0, 0.4227], ["Ga", 0.6667, 0.1667, 0.4227], ["Ga", 0.8333, 0.5, 0.4227], ["Ga", 0.0, 0.8333, 0.4227], ["Ga", 1.0, 0.3333, 0.4227], ["N", 0.0, 0.5, 0.4093], ["N", 0.1667, 0.8333, 0.4093], ["N", 0.0, 0.0, 0.4093], ["N", 0.1667, 0.3333, 0.4093], ["N", 0.3333, 0.6667, 0.4093], ["N", 0.3333, 0.1667, 0.4093], ["N", 0.5, 0.5, 0.4093], ["N", 0.6667, 0.8333, 0.4093], ["N", 0.5, 0.0, 0.4093], ["N", 0.6667, 0.3333, 0.4093], ["N", 0.8333, 0.6667, 0.4093], ["N", 0.8333, 0.1667, 0.4093], ["Ga", 0.0, 0.5, 0.3685], ["Ga", 0.1667, 0.8333, 0.3685], ["Ga", 0.0, 0.0, 0.3685], ["Ga", 0.1667, 0.3333, 0.3685], ["Ga", 0.3333, 0.6667, 0.3685], ["Ga", 0.3333, 0.1667, 0.3685], ["Ga", 0.5, 0.5, 0.3685], ["Ga", 0.6667, 0.8333, 0.3685], ["Ga", 0.5, 0.0, 0.3685], ["Ga", 0.6667, 0.3333, 0.3685], ["Ga", 0.8333, 0.6667, 0.3685], ["Ga", 0.8333, 0.1667, 0.3685], ["N", 0.1667, 0.6667, 0.3552], ["N", 0.3333, 1.0, 0.3552], ["N", 0.1667, 0.1667, 0.3552], ["N", 0.3333, 0.5, 0.3552], ["N", 0.5, 0.8333, 0.3552], ["N", 0.5, 0.3333, 0.3552], ["N", 0.6667, 0.6667, 0.3552], ["N", 0.8333, 1.0, 0.3552], ["N", 0.6667, 0.1667, 0.3552], ["N", 0.8333, 0.5, 0.3552], ["N", 0.0, 0.8333, 0.3552], ["N", 1.0, 0.3333, 0.3552], ["H", 0.3333, 1.0, 0.3339], ["H", 0.1667, 0.1667, 0.3339], ["H", 0.3333, 0.5, 0.3339], ["H", 0.5, 0.8333, 0.3339], ["H", 0.6667, 0.6667, 0.3339], ["H", 0.6667, 0.1667, 0.3339], ["H", 0.8333, 0.5, 0.3339], ["H", 0.0, 0.8333, 0.3339], ["H", 1.0, 0.3333, 0.3339], ["Ga", 0.0003, 0.5019, 0.001], ["Ga", 0.1651, 0.8323, 0.9997], ["Ga", 0.9923, 0.999, 0.9982], ["Ga", 0.1631, 0.3325, 0.9978], ["Ga", 0.331, 0.6662, 0.0007], ["Ga", 0.3227, 0.1648, 0.9992], ["Ga", 0.4964, 0.5045, 0.0011], ["Ga", 0.6627, 0.835, 0.9999], ["Ga", 0.498, 0.0056, 0.0018], ["Ga", 0.6586, 0.3337, 0.0002], ["Ga", 0.8278, 0.6594, 0.9983], ["Ga", 0.8312, 0.1688, 0.0024], ["N", 0.1661, 0.6688, 0.014], ["N", 0.3275, 0.0016, 0.0137], ["N", 0.1582, 0.1642, 0.0129], ["N", 0.328, 0.499, 0.0136], ["N", 0.4968, 0.8347, 0.0137], ["N", 0.4911, 0.3327, 0.013], ["N", 0.6676, 0.6701, 0.013], ["N", 0.8296, 0.9995, 0.0136], ["N", 0.6651, 0.1715, 0.0145], ["N", 0.8299, 0.4964, 0.0135], ["N", 0.995, 0.8312, 0.0109], ["N", 0.0001, 0.3352, 0.0137], ["Ga", 0.167, 0.6673, 0.0543], ["Ga", 0.3322, 0.0004, 0.0541], ["Ga", 0.1654, 0.1666, 0.0535], ["Ga", 0.332, 0.4993, 0.054], ["Ga", 0.4998, 0.8333, 0.0542], ["Ga", 0.4984, 0.3327, 0.0539], ["Ga", 0.6675, 0.6675, 0.0538], ["Ga", 0.8332, 0.9995, 0.0541], ["Ga", 0.6667, 0.1678, 0.0547], ["Ga", 0.8329, 0.4994, 0.054], ["Ga", 0.9991, 0.8331, 0.053], ["Ga", 0.0011, 0.3341, 0.0541], ["N", 0.0, 0.5, 0.0675], ["N", 0.1667, 0.8333, 0.0675], ["N", 0.0, 0.0, 0.0675], ["N", 0.1667, 0.3333, 0.0675], ["N", 0.3333, 0.6667, 0.0675], ["N", 0.3333, 0.1667, 0.0675], ["N", 0.5, 0.5, 0.0675], ["N", 0.6667, 0.8333, 0.0675], ["N", 0.5, 0.0, 0.0675], ["N", 0.6667, 0.3333, 0.0675], ["N", 0.8333, 0.6667, 0.0675], ["N", 0.8333, 0.1667, 0.0675], ["Ga", 0.0, 0.5, 0.1083], ["Ga", 0.1667, 0.8333, 0.1083], ["Ga", 0.0, 0.0, 0.1083], ["Ga", 0.1667, 0.3333, 0.1083], ["Ga", 0.3333, 0.6667, 0.1083], ["Ga", 0.3333, 0.1667, 0.1083], ["Ga", 0.5, 0.5, 0.1083], ["Ga", 0.6667, 0.8333, 0.1083], ["Ga", 0.5, 0.0, 0.1083], ["Ga", 0.6667, 0.3333, 0.1083], ["Ga", 0.8333, 0.6667, 0.1083], ["Ga", 0.8333, 0.1667, 0.1083], ["N", 0.1667, 0.6667, 0.1217], ["N", 0.3333, 1.0, 0.1217], ["N", 0.1667, 0.1667, 0.1217], ["N", 0.3333, 0.5, 0.1217], ["N", 0.5, 0.8333, 0.1217], ["N", 0.5, 0.3333, 0.1217], ["N", 0.6667, 0.6667, 0.1217], ["N", 0.8333, 1.0, 0.1217], ["N", 0.6667, 0.1667, 0.1217], ["N", 0.8333, 0.5, 0.1217], ["N", 0.0, 0.8333, 0.1217], ["N", 1.0, 0.3333, 0.1217], ["Ga", 0.1667, 0.6667, 0.1625], ["Ga", 0.3333, 1.0, 0.1625], ["Ga", 0.1667, 0.1667, 0.1625], ["Ga", 0.3333, 0.5, 0.1625], ["Ga", 0.5, 0.8333, 0.1625], ["Ga", 0.5, 0.3333, 0.1625], ["Ga", 0.6667, 0.6667, 0.1625], ["Ga", 0.8333, 1.0, 0.1625], ["Ga", 0.6667, 0.1667, 0.1625], ["Ga", 0.8333, 0.5, 0.1625], ["Ga", 0.0, 0.8333, 0.1625], ["Ga", 1.0, 0.3333, 0.1625], ["N", 0.0, 0.5, 0.1759], ["N", 0.1667, 0.8333, 0.1759], ["N", 0.0, 0.0, 0.1759], ["N", 0.1667, 0.3333, 0.1759], ["N", 0.3333, 0.6667, 0.1759], ["N", 0.3333, 0.1667, 0.1759], ["N", 0.5, 0.5, 0.1759], ["N", 0.6667, 0.8333, 0.1759], ["N", 0.5, 0.0, 0.1759], ["N", 0.6667, 0.3333, 0.1759], ["N", 0.8333, 0.6667, 0.1759], ["N", 0.8333, 0.1667, 0.1759], ["Ga", 0.0, 0.5, 0.2167], ["Ga", 0.1667, 0.8333, 0.2167], ["Ga", 0.0, 0.0, 0.2167], ["Ga", 0.1667, 0.3333, 0.2167], ["Ga", 0.3333, 0.6667, 0.2167], ["Ga", 0.3333, 0.1667, 0.2167], ["Ga", 0.5, 0.5, 0.2167], ["Ga", 0.6667, 0.8333, 0.2167], ["Ga", 0.5, 0.0, 0.2167], ["Ga", 0.6667, 0.3333, 0.2167], ["Ga", 0.8333, 0.6667, 0.2167], ["Ga", 0.8333, 0.1667, 0.2167], ["N", 0.1667, 0.6667, 0.23], ["N", 0.3333, 1.0, 0.23], ["N", 0.1667, 0.1667, 0.23], ["N", 0.3333, 0.5, 0.23], ["N", 0.5, 0.8333, 0.23], ["N", 0.5, 0.3333, 0.23], ["N", 0.6667, 0.6667, 0.23], ["N", 0.8333, 1.0, 0.23], ["N", 0.6667, 0.1667, 0.23], ["N", 0.8333, 0.5, 0.23], ["N", 0.0, 0.8333, 0.23], ["N", 1.0, 0.3333, 0.23], ["H", 0.3333, 1.0, 0.2513], ["H", 0.1667, 0.1667, 0.2513], ["H", 0.3333, 0.5, 0.2513], ["H", 0.5, 0.8333, 0.2513], ["H", 0.6667, 0.6667, 0.2513], ["H", 0.6667, 0.1667, 0.2513], ["H", 0.8333, 0.5, 0.2513], ["H", 0.0, 0.8333, 0.2513], ["H", 1.0, 0.3333, 0.2513], ["Er", 0.3429, 0.4993, 0.9328], ["O", 0.6328, 0.0505, 0.7715], ["O", 0.5407, 0.5271, 0.6255], ["Ga", 0.6247, 0.6969, 0.821], ["O", 0.5053, 0.4535, 0.749], ["N", 0.9215, 0.547, 0.7889], ["O", 0.2328, 0.6813, 0.8733], ["Ga", 0.5067, 0.8108, 0.7036], ["Ga", 0.977, 0.2443, 0.8823], ["Ga", 0.3328, 0.0019, 0.9479], ["O", 0.0639, 0.2189, 0.7847], ["Ga", 0.8146, 0.3556, 0.7775], ["O", 0.0556, 0.9591, 0.7726], ["Ga", 0.7829, 0.2392, 0.846], ["O", 0.7431, 0.7505, 0.856], ["N", 0.5021, 0.026, 0.9628], ["O", 0.9688, 0.0083, 0.959], ["Er", 0.4299, 0.0453, 0.7748], ["Ga", 0.8141, 0.0061, 0.9401], ["Er", 0.5856, 0.5676, 0.7081], ["Ga", 0.0576, 0.5085, 0.8027], ["O", 0.1898, 0.8279, 0.961], ["O", 0.2729, 0.0122, 0.6807], ["O", 0.9925, 0.9369, 0.7194], ["Ga", 0.5663, 0.9534, 0.833], ["Ga", 0.4251, 0.0626, 0.7055], ["N", 0.8193, 0.0936, 0.8627], ["O", 0.6327, 0.3125, 0.7762], ["O", 0.0243, 0.6331, 0.6745], ["O", 0.1385, 0.4874, 0.9152], ["N", 0.3432, 0.1881, 0.6245], ["Ga", 0.6879, 0.1214, 0.6843], ["Ga", 0.8455, 0.9506, 0.8438], ["Ga", 0.7482, 0.1252, 0.7416], ["Ga", 0.0385, 0.0886, 0.7525], ["Ga", 0.3557, 0.2966, 0.7337], ["O", 0.4373, 0.6142, 0.8341], ["N", 0.7014, 0.8992, 0.817], ["O", 0.1835, 0.3436, 0.6211], ["Ga", 0.2357, 0.6781, 0.7507], ["O", 0.7119, 0.5184, 0.6793], ["O", 0.1611, 0.8077, 0.6253], ["N", 0.0984, 0.1586, 0.6716], ["Ga", 0.0439, 0.2318, 0.8223], ["Ga", 0.0988, 0.0016, 0.6864], ["N", 0.1635, 0.2612, 0.7333], ["Er", 0.8629, 0.989, 0.6459], ["Ga", 0.3573, 0.6519, 0.8019], ["Ga", 0.0854, 0.351, 0.7563], ["O", 0.3629, 0.217, 0.8628], ["O", 0.2476, 0.845, 0.7604], ["O", 0.4553, 0.982, 0.6257], ["O", 0.7187, 0.5598, 0.9112], ["Er", 0.874, 0.4925, 0.7057], ["Ga", 0.9991, 0.7375, 0.6484], ["Ga", 0.3634, 0.8928, 0.8875], ["Ga", 0.1749, 0.4834, 0.6411], ["O", 0.3452, 0.6818, 0.722], ["Ga", 0.0482, 0.5458, 0.8851], ["N", 0.0409, 0.0505, 0.8355], ["N", 0.1597, 0.4662, 0.6793], ["O", 0.4386, 0.3631, 0.9212], ["O", 0.0333, 0.6538, 0.9141], ["N", 0.5091, 0.8738, 0.8692], ["O", 0.8472, 0.0306, 0.7459], ["Ga", 0.1207, 0.9888, 0.8088], ["Ga", 0.3695, 0.2049, 0.902], ["Ga", 0.4159, 0.115, 0.8404], ["O", 0.5225, 0.6899, 0.782], ["N", 0.1573, 0.328, 0.9583], ["O", 0.0298, 0.5193, 0.9627], ["O", 0.2715, 0.1223, 0.9607], ["N", 0.8901, 0.3178, 0.745], ["Ga", 0.8453, 0.3272, 0.6396], ["O", 0.7912, 0.5854, 0.739], ["Ga", 0.1271, 0.1581, 0.9416], ["O", 0.7142, 0.6044, 0.8045], ["N", 0.1321, 0.3162, 0.857], ["Ga", 0.6768, 0.1897, 0.9457], ["Ga", 0.6827, 0.5013, 0.6419], ["O", 0.8282, 0.1625, 0.6251], ["Ga", 0.1895, 0.324, 0.6934], ["O", 0.0299, 0.0403, 0.6183], ["O", 0.9157, 0.3153, 0.8142], ["O", 0.536, 0.6949, 0.6767], ["Ga", 0.193, 0.6388, 0.6935], ["Ga", 0.4027, 0.6716, 0.8686], ["Ga", 0.603, 0.4629, 0.9432], ["O", 0.44, 0.863, 0.8023], ["O", 0.2036, 0.642, 0.8218], ["O", 0.9562, 0.8623, 0.6642], ["O", 0.6697, 0.8314, 0.6237], ["O", 0.8276, 0.356, 0.9285], ["O", 0.2841, 0.9336, 0.8561], ["Ga", 0.5127, 0.6749, 0.6396], ["Ga", 0.8852, 0.6297, 0.8207], ["O", 0.7966, 0.6006, 0.9616], ["Ga", 0.8688, 0.5438, 0.9327], ["O", 0.3164, 0.0848, 0.807], ["O", 0.3509, 0.8025, 0.9208], ["O", 0.9083, 0.3672, 0.8733], ["O", 0.3437, 0.8056, 0.6775], ["Ga", 0.1782, 0.6694, 0.9404], ["N", 0.1945, 0.5266, 0.7751], ["O", 0.6585, 0.0336, 0.9221], ["O", 0.3442, 0.6714, 0.9616], ["O", 0.3885, 0.1433, 0.736], ["O", 0.1766, 0.1392, 0.9042], ["O", 0.823, 0.3052, 0.6775], ["O", 0.0087, 0.4716, 0.6238], ["O", 0.5411, 0.1575, 0.6738], ["O", 0.8439, 0.6485, 0.6242], ["O", 0.4865, 0.622, 0.8965], ["O", 0.6572, 0.8622, 0.9614], ["Ga", 0.1607, 0.7578, 0.8418], ["O", 0.3857, 0.38, 0.6982], ["O", 0.3858, 0.0516, 0.91], ["O", 0.7837, 0.0169, 0.6847], ["Ga", 0.5007, 0.8669, 0.9468], ["O", 0.6456, 0.78, 0.7234], ["O", 0.9769, 0.6273, 0.8534], ["O", 0.9596, 0.1808, 0.9187], ["O", 0.6184, 0.3158, 0.9615], ["Er", 0.0141, 0.751, 0.7592], ["Ga", 0.3228, 0.8069, 0.6399], ["Ga", 0.6607, 0.4918, 0.7694], ["N", 0.3376, 0.6539, 0.6253], ["O", 0.7633, 0.8768, 0.9072], ["Ga", 0.6818, 0.9697, 0.8883], ["Ga", 0.1856, 0.1886, 0.6372], ["Ga", 0.6854, 0.692, 0.894], ["Ga", 0.4037, 0.1002, 0.6474], ["Ga", 0.6142, 0.8827, 0.7824], ["O", 0.0592, 0.7991, 0.812], ["O", 0.5025, 0.5261, 0.9632], ["O", 0.8269, 0.1755, 0.9639], ["N", 0.5722, 0.0135, 0.7148], ["Ga", 0.8169, 0.922, 0.7144], ["N", 0.5944, 0.1401, 0.8347], ["Ga", 0.9992, 0.347, 0.9419], ["O", 0.6977, 0.3531, 0.6249], ["O", 0.0782, 0.6322, 0.7268], ["Ga", 0.1726, 0.1732, 0.8646]]}, "definitions": "The barrier for holes is the channel's valence edge less the insulator's, and that for electrons is the insulator's conduction edge less the channel's. By our own rule, the glass's valence edge passes over one filled level for every 20 anions, which in oxides usually puts it 0.2 to 0.7 eV under the highest, and with nitrogen can put it further. Its conduction edge passes over up to as many empty levels that are spread over fewer than ten atoms.", "run_times": ["r²SCAN and HSE06 on the channel's crystal in our DFT code (4 atoms): 11 s on 16 vCPUs (Intel Xeon).", "melt, quench and vibrations of the glass with PET-MAD, 6 runs (123 atoms): 2,639 to 4,099 s each on 4 vCPUs (AMD EPYC).", "r²SCAN relaxation of the glass in our DFT code, 6 runs (123 atoms): 236 to 923 s each on 16 vCPUs (Intel Xeon).", "levels of the glass in our DFT code, once with HSE06 and twice with dielectric-dependent PBE0, 6 runs (123 atoms): 401 to 797 s each on 16 vCPUs (AMD EPYC, Intel Xeon).", "melt and quench of the insulator on the channel with PET-MAD, 10 runs (311 atoms): 807 to 2,038 s each on 16 vCPUs (AMD EPYC, Intel Xeon).", "r²SCAN relaxation of the stack in our DFT code, 10 runs (401 atoms): 485 to 1,051 s each on 16 vCPUs (AMD EPYC, Intel Xeon)."]}